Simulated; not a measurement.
{"formula": "YPdSn2", "space_group": "P4/nmm", "property": "relaxed structure and formation energy", "method": {"name": "r²SCAN", "program": "dft", "known_error": "On alloys and other crystals with few anions or none in our tests, it missed measured formation enthalpies by 0.05 eV per atom and volumes by 1.5% on average. Its competing phases and elements may have used any of our builds. Put on one zero, their energies agreed within 0.13 meV per atom in nine of ten, but about one magnetic run in fifty ended in another state."}, "notes": ["A learned potential took the relaxation's first steps, and DFT finished it. No distortion of lower symmetry was looked for, except any that an order of spins or orbitals brings, so the crystal may be unstable against one.", "The values with spin–orbit coupling rest on a further run, with no atom moved. All the others leave it out.", "The hull is built from a list of measured and predicted phases of these elements, in the same method. Most of those were relaxed by a learned potential and then loosely by DFT, which in a few left the potential's cell as it was.", "In our tests the cohesive energies of 22 transition metals missed by 0.4 eV per atom on average, and a compound carries its elements' errors in proportion.", "The states at the Fermi level are averaged over about 0.1 eV.", "A label such as Sn1 counts that element's sites, in the structure's order.", "The formation energy is relative to hcp Y (ferromagnetic in r²SCAN, unlike the real metal; the moments lower that metal by about 40 meV per Y atom), fcc Pd (ferromagnetic in r²SCAN, unlike the real metal; the moments lower that metal by about 10 meV per Pd atom) and grey Sn.", "r²SCAN puts grey tin, the reference for Sn, about 0.1 eV per atom too far below white tin, the metal (against the real difference in Mehl et al., arXiv:2010.07168). So a metal's formation energy can be about 0.1 eV too high for each Sn atom, as our fit to measured intermetallics also finds, with a wide scatter. That changes its energy above the hull only where elemental Sn is a competing phase."], "structure": {"origin_choice": 2, "cell": {"a": 4.421, "c": 9.461}, "sites": [["Y", "2c", 0.25, 0.25, 0.2352], ["Pd", "2a", 0.75, 0.25, 0], ["Sn", "2b", 0.75, 0.25, 0.5], ["Sn", "2c", 0.25, 0.25, 0.8315]], "relaxed_in": "r²SCAN", "before_relaxation": {"source": "a calculated one from the Alexandria database", "space_group": "P4/nmm", "origin_choice": 2, "cell": {"a": 4.453, "c": 9.401}, "sites": [["Y", "2c", 0.25, 0.25, 0.2318], ["Pd", "2a", 0.75, 0.25, 0], ["Sn", "2b", 0.75, 0.25, 0.5], ["Sn", "2c", 0.25, 0.25, 0.8235]]}}, "values": {"formation_energy_eV_per_atom": -0.697, "energy_above_hull_meV_per_atom": 54, "cohesive_energy_eV_per_atom": 4.38, "band_gap_eV": 0.0, "states_at_fermi_level_per_eV_per_atom": 0.46, "unenhanced_sommerfeld_coefficient_mJ_per_K2_per_mol_of_atoms": 1.08, "density_g_per_cm3": 7.77, "volume_Å3_per_atom": 23.12, "magnetic_order": "none", "formation_energy_with_spin_orbit_eV_per_atom": -0.695, "band_gap_with_spin_orbit_eV": 0.0, "states_at_fermi_level_with_spin_orbit_per_eV_per_atom": 0.46, "dimensions_of_bonding": 3, "is_polar": false, "nearest_neighbours_Å": {"Pd–Sn": 2.73, "Sn–Sn": 3.13, "Y–Pd": 3.14}, "neighbours": {"Y": "4 Pd at 3.14 Å and 8 Sn (4 at 3.19 and 4 at 3.34 Å) [1 more Sn at 3.82 Å]", "Pd": "4 Sn at 2.73 Å, 4 Pd at 3.13 Å and 4 Y at 3.14 Å", "Sn1": "4 Sn at 3.13 Å and 4 Y at 3.34 Å", "Sn2": "4 Pd at 2.73 Å and 4 Y at 3.19 Å [1 more Y at 3.82 Å]"}, "lowest_mixture_of_other_formulas": [{"formula": "YPdSn", "space_group": "Pnma", "share_of_atoms": 0.45, "formation_energy_eV_per_atom": -0.989, "structure_is_from": "the Materials Project"}, {"formula": "Y2PdSn6", "space_group": "Cmmm", "share_of_atoms": 0.45, "formation_energy_eV_per_atom": -0.552, "structure_is_from": "OQMD"}, {"formula": "PdSn", "space_group": "Pnma", "share_of_atoms": 0.1, "formation_energy_eV_per_atom": -0.503, "structure_is_from": "the Materials Project"}], "energy_above_that_mixture_meV_per_atom": 47}, "notes_on_the_results": {"notes": ["The crystal lies 54 meV per atom above another structure of this formula, one from Alexandria in space group Pnma. That structure has a formation energy of −0.751 eV per atom and 23.4 Å³ per atom, and is listed with 48 atoms in its primitive cell. On its own mesh of k-points, that structure's gap is zero in r²SCAN.", "No lower state came from starting with parallel or opposed spins."]}, "run_times": {"relaxation_and_ground_state": ["The learned potential PET-MAD, first guess at the structure, which DFT may not use (8 atoms): 11 s on 4 vCPUs (Intel Xeon).", "r²SCAN single point, 10 runs: from 10 s (8 atoms, 196 k-points, light settings) to 33 s (16 atoms, 98 k-points, spin-polarised, light settings) on 4 vCPUs, summing to 2.9 min.", "r²SCAN single point, 2 runs (16 atoms, spin-polarised, light settings): 16 s (96 k-points) and 20 s (100 k-points) on 16 vCPUs (Intel Xeon).", "r²SCAN relaxation (8 atoms, 196 k-points, 6 steps): 28 s on 4 vCPUs (Intel Xeon).", "r²SCAN single point with band energies (8 atoms, 294 k-points, bands at 126 k-points): 12 s on 16 vCPUs (Intel Xeon).", "r²SCAN single point with density of states (8 atoms, 147 k-points, 1,176-point k-mesh for the density of states): 26 s on 4 vCPUs (Intel Xeon).", "r²SCAN+SOC single point with density of states (8 atoms, 147 k-points, 1,176-point k-mesh for the density of states): 38 s on 16 vCPUs (Intel Xeon).", "Together these used 39 vCPU-minutes."]}}